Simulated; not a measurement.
{"formula": "YBiV2O8", "space_group": "I-4m2", "property": "Pockels effect", "method": {"name": "r²SCAN perturbation theory for χ⁽²⁾, the Raman tensors, the Born charges and the vibrations at Γ, in a clamped cell at 0 K and at low optical frequency", "program": "The DFT code, with our own scripts for combining those by Veithen, Gonze and Ghosez's formula", "known_error": "In our tests on ten bulk crystals with gaps over 1.5 eV in r²SCAN, a main entry was typically 16% from the measured one and 0.6 to 1.3 times it, but three or four times off against films of AlN and GaN, and other entries were rougher."}, "notes": ["r is in Voigt's notation, with x, y and z along a, b and c. Symmetry gives the entries that aren't listed, and all change sign in the inverted crystal.", "Each largest value is over all polarisations of the light and directions of the field. The field's sense, which isn't given, is the one that makes r positive, and its parts' signs follow that.", "A field E changes the refractive index n by −n³rE/2.", "The tests that give the known error had no compound of Bi.", "The values leave out spin–orbit coupling."], "structure": {"cell": {"a": 7.219, "c": 6.362}, "sites": [["Y", "2a", 0, 0, 0], ["Bi", "2c", 0, 0.5, 0.25], ["V", "2b", 0, 0, 0.5], ["V", "2d", 0, 0.5, 0.75], ["O", "8i", 0.1795, 0, 0.6749], ["O", "8i", 0.3148, 0, 0.0816]], "relaxed_in": "r²SCAN", "starting_structure": "a calculated one from the Materials Project"}, "values": {"largest_r_pm_per_V": 4.83, "largest_n3r_pm_per_V": 42.9, "largest_n3r_over_the_permittivity_along_the_field_pm_per_V": 1.46, "of_the_largest_r": {"light_polarised": "along a", "field": "along c", "electrons_part_pm_per_V": -0.61, "ions_part_pm_per_V": 5.44, "clamped_permittivity_along_the_field": 29.4, "vibrations_that_give_most": [{"frequency_cm-1": 95, "part_pm_per_V": 5.65, "kinetic_energy": "57% on Bi, 22% on Y and 15% on O"}]}, "r_pm_per_V": {"r13": 4.83, "r51": 0.82}, "electrons_parts_pm_per_V": {"r13": -0.61, "r51": -0.48}, "ions_parts_pm_per_V": {"r13": 5.44, "r51": 1.3}, "refractive_indices_for_light_polarised": {"across c": 2.071, "along c": 2.324}}, "ground_state": {"method": "r²SCAN", "program": "dft", "energy_above_hull_meV_per_atom": 5, "magnetic_order": "none"}, "notes_on_the_results": {"notes": ["The electrons' response keeps r²SCAN's own gap, which is about 3.2 eV on its k-mesh, though a mesh can miss the band edges. The cell is clamped, as above its acoustic resonances, so the part that a piezoelectric strain adds is left out.", "The product n³r is largest for about the same light and field as r.", "The ratio of n³r to the clamped permittivity along the field is largest for about the same light and field as r.", "The remaining notes are on the crystal's structure and ground state.", "Without spin–orbit coupling, a wide gap in r²SCAN of an oxide of Bi is typically within about 10% of the measured edge of absorption."]}, "run_times": {"this_property": ["r²SCAN DFPT Raman tensors and χ⁽²⁾ with their ground state (12 atoms, 3×3×3 k-mesh, 5×5×5 k-mesh for the density and further k-points of its own for the field's response): 8 s on one H100 GPU.", "r²SCAN DFPT Γ-point phonons, permittivity and Born charges with their ground state (12 atoms, 4×4×4 k-mesh, further k-points of its own for the field's response): 25 s on 16 vCPUs (AMD EPYC).", "Together these used 6.7 vCPU-minutes and 8 s of an H100."]}}